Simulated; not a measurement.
{"formula": "Ni3Sn4", "space_group": "C2/m", "property": "dilute substitutional solute", "of": {"solute": "Co"}, "method": {"name": "r²SCAN supercell, relaxed in a fixed cell and corrected for its strain", "program": "dft", "known_error": "In pure non-magnetic metals, plain r²SCAN missed 22 measured heats of solution by 0.13 eV on average and up to 0.5, 32 changes of volume by 0.6 Å³ and up to 3.8, with transition metals' the worst, and 18 bindings with a vacancy by 0.07 eV and up to 0.2, and all three heats at saturation were 0.3 to 0.7 eV too high; no compound was checked."}, "notes": ["One atom of Co took the place of one of Ni or Sn in a supercell of 56 atoms that repeats every 9.6 Å, and the atoms were relaxed in the fixed cell. Each of four unlike sites was calculated.", "No site between the atoms was calculated. Each relaxation kept its starting symmetry, so a lower form with less would have been missed. Zero-point motion and the entropy of vibrations are left out.", "An element's sites are numbered in the order in which the structure lists them.", "The values leave out spin–orbit coupling.", "The remaining notes are on the crystal's structure and ground state.", "r²SCAN puts grey tin, the reference for Sn, about 0.1 eV per atom too far below white tin, the metal (against the real difference in Mehl et al., arXiv:2010.07168). So a metal's formation energy can be about 0.1 eV too high for each Sn atom, as our fit to measured intermetallics also finds, with a wide scatter. That changes its energy above the hull only where elemental Sn is a competing phase."], "values": {"replaces": "Ni", "site": ["Ni", "4i", 0.2154, 0, 0.3362], "heat_of_solution_from_its_element_eV": 0.24, "chemical_potential_of_the_replaced_atom_for_that_heat_from_its_element_eV": -0.42, "heat_of_solution_at_saturation_eV": 0.24, "change_of_volume_Å3_per_solute_atom": -0.8}, "structure": {"cell": {"a": 12.181, "b": 4.06, "c": 5.2, "beta": 105.09}, "sites": [["Ni", "2a", 0, 0, 0], ["Ni", "4i", 0.2154, 0, 0.3362], ["Sn", "4i", 0.1722, 0, 0.8126], ["Sn", "4i", 0.4274, 0, 0.6864]], "relaxed_in": "r²SCAN", "starting_structure": "a measured one from the Crystallography Open Database"}, "ground_state": {"method": "r²SCAN", "program": "dft", "energy_above_hull_meV_per_atom": 7, "magnetic_order": "none"}, "notes_on_the_results": {"notes": ["Its heat of solution on Ni2 is 0.24 eV, counted from ferromagnetic fcc Co (space group Fm-3m, lower in r²SCAN than its usual form). That is for the growth of the host that favours the solute most, with a chemical potential, counted from the element at 0 K, of −0.42 eV for Ni, in equilibrium with elemental Sn. It would be 0.28 eV on Ni1, 1.58 eV on Sn1 and 1.68 eV on Sn2, in the growth that favours each. None of the compounds of Co that were calculated would form first in that growth, so the heat at saturation is the same. The higher that is, the less dissolves. r²SCAN puts the magnetic metal Co too low in energy beside many of its compounds, so a heat that is counted from it may be some tenths of an eV too high, above all where the solute loses its moment.", "Relaxing moves the nearest atoms: 7 Sn by 0.02 Å inwards on average; 3 Ni by 0.02 Å outwards on average. By the cell's stress and the host's bulk modulus, each atom of Co would shrink the crystal by 0.8 Å³, or 4% of a mean atom's volume. The Co has next to no moment."]}, "run_times": {"this_property": ["Choice of a supercell: 3 s on 16 vCPUs (AMD EPYC).", "r²SCAN single point, 11 runs: from 24 s (7 atoms, 1,440 k-points) to 15 min (56 atoms, 180 k-points, spin-polarised) on 16 vCPUs (AMD EPYC), summing to 46 min.", "r²SCAN relaxation in a fixed cell, 13 runs (56 atoms, 18 k-points): from 27 s (3 steps) to 5.1 min (spin-polarised, 6 steps) on 16 vCPUs (AMD EPYC), summing to 24 min.", "Together these used 19 vCPU-hours.", "Its runs, timed or not, include those on the perfect crystal, but not any shared ones behind its elements' energies and its competing phases."]}}